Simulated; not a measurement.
{"property": "binding energies and charge levels of a defect pair", "host": "germanium", "formula": "Ge", "space_group": "Fd-3m", "defect": "a vacancy of Ge next to a vacancy of Ge", "symbol": "v_Ge–v_Ge", "method": "The defects' values and the gaps are calculated by DFT, and not measured. The main ones are the hybrid HSE06's, with r²SCAN's beside them where those were obtained. The program is the DFT code, a plane-wave PAW code, at 420 eV, with one mean-value k-point in each supercell. In every functional the cell is held at r²SCAN's lattice, and the host's sites and the distances between them are r²SCAN's. At each charge r²SCAN relaxed many starts in the small cell (sites, bonds made or broken, spins and random moves), and the best of those in the main cell. HSE06 then relaxed the best few at the charges that might be stable, with further starts where a carrier might settle on one atom. In the main cell the lowest states' energies add r²SCAN's change from that k-point to a 2×2×2 mesh. Charged cells have Kumagai and Oba's correction (Phys. Rev. B 89, 195205), by our own code, with the static permittivity. Band edges are the perfect crystal's in the same functional, a hybrid's from a coarse mesh plus r²SCAN's change to a fine one, and they aren't shifted to the measured gap. A state's change to the 2×2×2 mesh is less sure where it holds a carrier weakly, since r²SCAN then leaves a level partly filled on that mesh. Some of the pair's states weren't run in the large cell. As a check of the size, r²SCAN's lowest structures were relaxed again in the large cell. There is no spin–orbit coupling, dispersion term or vibrational energy. Each run's spin is collinear and fixed. Open shells with no net spin were tried only on dangling bonds in a covalent crystal, or where some moments had turned over by themselves. Holes on separate anions were mostly tried only with parallel spins, so their net spin is undecided.", "known_error": "Against 60 measured levels of pairs, most of them in Si and none a deep one in an oxide, this method's HSE06 missed by 0.09 eV on average and by at most 0.42, so close levels or spins may be in the wrong order, and 14 of the 60 came out metastable or at or beyond a band's edge. Against 18 measured binding energies HSE06 missed by 0.21 eV on average and by at most 0.74, nearly always binding too strongly. Other functionals' values weren't checked against measurements. Levels in wide-gap oxides and nitrides are probably less sure, since they move with the share of exact exchange. The large cell moved about 95% of r²SCAN's levels and bindings by 0.09 eV or less, though it tends to move a layered host's further. Searching 61 defects again, with three times the random moves, found a lower state in HSE06 for 5 of them, by 0.2 to 0.5 eV, and at 7 of 183 stable charges.", "definitions": "The two parts are nearest neighbours of their kinds of site, and an interstitial lies beside its partner or on an atom beside it. A binding energy is the separate parts' energy less the pair's, so it's positive where they attract. At a fixed charge the parts share it in the cheapest way that their counted states allow, which may leave a hole (h⁺) or an electron (e⁻) to the crystal. At a given Fermi level each has its own stable charge, and electrons come and go at that level. A neutral defect is the lowest of its neutral state and its charged ones with their carriers given to the crystal, at the band's edge or self-trapped. Each charge has the lowest sites, shape and spin that were found for it, so a level may join states on unlike sites. Levels are thermodynamic. Stable charges, structures and unlabelled values are HSE06's. A level at or just beyond an edge is of a localised state, and may lie inside the real gap, above all where HSE06's is too narrow. Another functional's values are for the same charges, from its own valence band, and may lie outside its own gap. They're left out where no such state was obtained in it, or its lowest isn't counted. A state isn't counted if a carrier has over 30% of its weight spread on the far half of the atoms, so shallow, hydrogen-like levels are missing, and such a donor or acceptor shows as charged across the gap. Nor is one in which the host breaks down at an extreme charge, by joining its anions with more holes than the parts bring or by further atoms leaving their sites, though most that have a milder charge's shape do count, as do most pairs with v_O at +2. Such states weren't searched in full. A state's energy is its cell's less the perfect cell's, with its electrons exchanged at the valence band's top and no reservoir for its atoms. Its nearest atoms are in Å from its middle. An atom's moment is the spin in its share of the cell, which can be a neighbour's dangling bond's. A small v is a vacancy.", "notes_with_values_in_HSE06_unless_they_name_another_method": ["Some of these results are doubtful; see the notes after them."], "band_gap_eV": {"HSE06": 0.75, "r2SCAN": 0.35}, "binding_energies": {"at_fixed_charge": [{"reaction": "v_Ge(0) + v_Ge(0) → v_Ge–v_Ge(0)", "binding_eV": {"HSE06": 1.52, "r2SCAN": 1.14}}, {"reaction": "v_Ge(-1) + v_Ge(0) → v_Ge–v_Ge(-1)", "binding_eV": {"HSE06": 1.58, "r2SCAN": 1.29, "r2SCAN_in_the_large_cell": 1.41}}, {"reaction": "v_Ge(-1) + v_Ge(-1) → v_Ge–v_Ge(-2)", "binding_eV": {"HSE06": 1.45}}, {"reaction": "v_Ge(-2) + v_Ge(-1) → v_Ge–v_Ge(-3)", "binding_eV": {"HSE06": 1.33, "r2SCAN": 1.17, "r2SCAN_in_the_large_cell": 1.26}}, {"reaction": "v_Ge(-2) + v_Ge(-2) → v_Ge–v_Ge(-4)", "binding_eV": {"HSE06": 1.01, "r2SCAN": 0.93, "r2SCAN_in_the_large_cell": 0.94}}], "by_fermi_level_in_HSE06": [{"fermi_level": "the valence band's top", "reaction": "v_Ge(0) + v_Ge(0) → v_Ge–v_Ge(0)", "binding_eV": {"HSE06": 1.52}}, {"fermi_level": "mid-gap", "reaction": "v_Ge(-2) + v_Ge(-2) → v_Ge–v_Ge(-2) + 2 e⁻", "binding_eV": {"HSE06": 1.36}}, {"fermi_level": "the conduction band's bottom", "reaction": "v_Ge(-4) + v_Ge(-4) → v_Ge–v_Ge(-4) + 4 e⁻", "binding_eV": {"HSE06": 0.6}}], "between_neutral_defects_in_HSE06": {"binding_eV": {"HSE06": 1.52}, "with_their_carriers_in_the_crystal": []}}, "stable_charges_in_HSE06": [0, -1, -2, -3, -4], "charge_transition_levels": [{"transition": "(0/-1)", "above_valence_band_eV": {"HSE06": 0.12, "r2SCAN": -0.03}, "below_conduction_band_in_HSE06_eV": 0.63}, {"transition": "(-1/-2)", "above_valence_band_eV": {"HSE06": 0.3}, "below_conduction_band_in_HSE06_eV": 0.45}, {"transition": "(-2/-3)", "above_valence_band_eV": {"HSE06": 0.45}, "below_conduction_band_in_HSE06_eV": 0.3}, {"transition": "(-3/-4)", "above_valence_band_eV": {"HSE06": 0.65, "r2SCAN": 0.48, "r2SCAN_in_the_large_cell": 0.56}, "below_conduction_band_in_HSE06_eV": 0.1}], "parts_alone": {"v_Ge": {"stable_charges_in_HSE06": [0, -1, -2, -3, -4], "charge_transition_levels": [{"transition": "(0/-1)", "above_valence_band_eV": {"HSE06": 0.17, "r2SCAN": 0.11, "r2SCAN_in_the_large_cell": 0.1}, "below_conduction_band_in_HSE06_eV": 0.58}, {"transition": "(-1/-2)", "above_valence_band_eV": {"HSE06": 0.33, "r2SCAN": 0.24, "r2SCAN_in_the_large_cell": 0.24}, "below_conduction_band_in_HSE06_eV": 0.42}, {"transition": "(-2/-3)", "above_valence_band_eV": {"HSE06": 0.58, "r2SCAN": 0.46, "r2SCAN_in_the_large_cell": 0.39}, "below_conduction_band_in_HSE06_eV": 0.17}, {"transition": "(-3/-4)", "above_valence_band_eV": {"HSE06": 0.71, "r2SCAN": 0.59, "r2SCAN_in_the_large_cell": 0.55}, "below_conduction_band_in_HSE06_eV": 0.04}], "levels_at_or_just_beyond_an_edge_in_HSE06": [{"transition": "(+1/0)", "above_valence_band_eV": {"HSE06": -0.02, "r2SCAN": -0.18, "r2SCAN_in_the_large_cell": -0.07}, "below_conduction_band_in_HSE06_eV": 0.77}]}}, "states": [{"method": "HSE06, with r²SCAN's change to the finer mesh in its energy", "charge": 2, "stable_for_fermi_levels_eV": null, "net_spin_μB": 0, "structure": "A 4-fold site of Ge is empty. A 4-fold site of Ge is empty. The two empty sites are 2.46 Å apart.", "energy_eV": {"HSE06": 8597.191}, "of_which_Kumagai_Oba_correction_eV": -0.087}, {"method": "HSE06, with r²SCAN's change to the finer mesh in its energy", "charge": 0, "stable_for_fermi_levels_eV": [0.0, 0.12], "net_spin_μB": 0, "structure": "A 4-fold site of Ge is empty. A 4-fold site of Ge is empty. The two empty sites are 2.46 Å apart.", "energy_eV": {"HSE06": 8596.786}, "of_which_Kumagai_Oba_correction_eV": 0, "nearest_atoms": ["Ge -0.39 1.85 -2.10", "Ge 0.39 -1.85 2.10", "Ge -1.84 0.41 2.11", "Ge 1.84 -0.41 -2.11", "Ge -1.94 -1.96 -0.50", "Ge 1.94 1.96 0.50"], "next_state_found": {"method": "HSE06, with r²SCAN's change to the finer mesh in its energy", "higher_by_eV": {"HSE06": 0.04}, "net_spin_μB": 2, "structure": "A 4-fold site of Ge is empty. A 4-fold site of Ge is empty. The two empty sites are 2.46 Å apart. Its largest moments, in μB, are 0.18 on Ge, 0.17 on Ge, 0.17 on Ge, 0.17 on Ge, 0.17 on Ge and 0.17 on Ge."}}, {"method": "HSE06, with r²SCAN's change to the finer mesh in its energy", "charge": -1, "stable_for_fermi_levels_eV": [0.12, 0.3], "net_spin_μB": 1, "structure": "A 4-fold site of Ge is empty. A 4-fold site of Ge is empty. The two empty sites are 2.46 Å apart. Its largest moments, in μB, are 0.23 on Ge, 0.22 on Ge, -0.20 on Ge and 0.19 on Ge.", "energy_eV": {"HSE06": 8596.904}, "of_which_Kumagai_Oba_correction_eV": 0.217, "nearest_atoms": ["Ge 0.43 -1.86 2.04", "Ge -1.87 0.43 2.04", "Ge 1.94 1.94 0.48", "Ge -0.46 1.92 -1.99", "Ge 1.93 -0.46 -1.99", "Ge -1.97 -1.96 -0.52"], "next_state_found": {"method": "HSE06, with r²SCAN's change to the finer mesh in its energy", "higher_by_eV": {"HSE06": 0.03}, "net_spin_μB": 3, "structure": "A 4-fold site of Ge is empty. A 4-fold site of Ge is empty. The two empty sites are 2.46 Å apart. Its largest moments, in μB, are 0.31 on Ge, 0.31 on Ge, 0.24 on Ge, 0.24 on Ge, 0.14 on Ge and 0.14 on Ge."}}, {"method": "HSE06, with r²SCAN's change to the finer mesh in its energy", "charge": -2, "stable_for_fermi_levels_eV": [0.3, 0.45], "net_spin_μB": 2, "structure": "A 4-fold site of Ge is empty. A 4-fold site of Ge is empty. The two empty sites are 2.46 Å apart. Its largest moments, in μB, are 0.16 on Ge, 0.15 on Ge, 0.15 on Ge, 0.14 on Ge, 0.11 on Ge and 0.10 on Ge.", "energy_eV": {"HSE06": 8597.202}, "of_which_Kumagai_Oba_correction_eV": 0.54, "nearest_atoms": ["Ge -1.89 -0.45 1.88", "Ge 1.89 0.45 -1.88", "Ge -1.89 2.00 -0.43", "Ge 1.89 -2.00 0.43", "Ge 0.44 2.02 1.89", "Ge -0.44 -2.02 -1.89"], "next_state_found": {"method": "HSE06, with r²SCAN's change to the finer mesh in its energy", "higher_by_eV": {"HSE06": 0.02}, "net_spin_μB": 0, "structure": "A 4-fold site of Ge is empty. A 4-fold site of Ge is empty. The two empty sites are 2.46 Å apart."}}, {"method": "HSE06, with r²SCAN's change to the finer mesh in its energy", "charge": -3, "stable_for_fermi_levels_eV": [0.45, 0.65], "net_spin_μB": 1, "structure": "A 4-fold site of Ge is empty. A 4-fold site of Ge is empty. The two empty sites are 2.46 Å apart. Its largest moments, in μB, are 0.20 on Ge, 0.16 on Ge and 0.11 on Ge.", "energy_eV": {"HSE06": 8597.655}, "of_which_Kumagai_Oba_correction_eV": 0.989, "nearest_atoms": ["Ge 1.85 0.43 -1.87", "Ge 1.86 -1.93 0.43", "Ge -0.43 -1.93 -1.87", "Ge -1.92 -0.45 1.88", "Ge 0.47 1.91 1.92", "Ge -1.95 1.90 -0.46"], "next_state_found": {"method": "HSE06, with r²SCAN's change to the finer mesh in its energy", "higher_by_eV": {"HSE06": 0.14}, "net_spin_μB": 3, "structure": "A 4-fold site of Ge is empty. A 4-fold site of Ge is empty. The two empty sites are 2.46 Å apart. Its largest moments, in μB, are 0.26 on Ge, 0.25 on Ge, 0.24 on Ge, 0.23 on Ge and 0.12 on Ge."}}, {"method": "HSE06, with r²SCAN's change to the finer mesh in its energy", "charge": -4, "stable_for_fermi_levels_eV": [0.65, 0.75], "net_spin_μB": 0, "structure": "A 4-fold site of Ge is empty. A 4-fold site of Ge is empty. The two empty sites are 2.46 Å apart.", "energy_eV": {"HSE06": 8598.306}, "of_which_Kumagai_Oba_correction_eV": 1.55, "nearest_atoms": ["Ge -1.85 -0.43 1.86", "Ge 1.85 0.43 -1.86", "Ge -1.85 1.93 -0.44", "Ge 1.85 -1.93 0.44", "Ge -0.44 -1.93 -1.85", "Ge 0.44 1.93 1.85"], "next_state_found": {"method": "HSE06, with r²SCAN's change to the finer mesh in its energy", "higher_by_eV": {"HSE06": 0.13}, "net_spin_μB": 2, "structure": "A 4-fold site of Ge is empty. A 4-fold site of Ge is empty. The two empty sites are 2.46 Å apart. Its largest moments, in μB, are 0.23 on Ge and 0.22 on Ge."}}, {"method": "HSE06, with r²SCAN's change to the finer mesh in its energy", "charge": -5, "stable_for_fermi_levels_eV": null, "net_spin_μB": 1, "structure": "A 4-fold site of Ge is empty. A 4-fold site of Ge is empty. The two empty sites are 2.46 Å apart. No atom near it has a moment of 0.1 μB.", "energy_eV": {"HSE06": 8599.235}, "of_which_Kumagai_Oba_correction_eV": 2.207}, {"method": "HSE06, with r²SCAN's change to the finer mesh in its energy", "charge": -6, "stable_for_fermi_levels_eV": null, "net_spin_μB": 0, "structure": "A 4-fold site of Ge is empty. A 4-fold site of Ge is empty. The two empty sites are 2.46 Å apart.", "energy_eV": {"HSE06": 8600.344}, "of_which_Kumagai_Oba_correction_eV": 2.974}], "search": {"charges_tried": [-6, -5, -4, -3, -2, -1, 0, 1, 2, 3, 4], "r2SCAN_relaxations_in_the_small_cell": 526, "r2SCAN_relaxations_in_the_main_cell": 57, "HSE06_relaxations": 16}, "host_crystal": {"lattice": "relaxed in r²SCAN", "primitive_cell_Å": ["0.0000 2.8377 -2.8377", "-2.8373 -2.8377 0.0000", "0.0000 2.8377 2.8377"], "atoms_Å": ["Ge -2.1280 0.7094 -2.1283", "Ge -0.7093 2.1283 2.1283"], "static_permittivity_in_r2SCAN_xx_yy_zz": [17.6, 17.6, 17.6], "supercells": {"small": {"atoms": 64, "nearest_image_Å": 11.3}, "main": {"atoms": 216, "nearest_image_Å": 17.0, "matrix": [[3, 6, 3], [3, 0, 3], [3, 0, -3]], "k_point": [0.23, -0.23, -0.25]}, "large": {"atoms": 440, "nearest_image_Å": 23.7}}}, "notes_on_the_results": {"notes_with_values_in_HSE06_unless_they_name_another_method": ["v_Ge–v_Ge(0) has another spin within 0.1 eV, so its spin is undecided.", "v_Ge–v_Ge(-1) has another spin within 0.1 eV, so its spin is undecided.", "v_Ge–v_Ge(-2) has another spin within 0.1 eV, so its spin is undecided.", "v_Ge(0) has another spin within 0.1 eV, so its spin is undecided.", "v_Ge(-1) has another spin within 0.1 eV, so its spin is undecided.", "v_Ge(-2) has another spin within 0.1 eV, so its spin is undecided."]}, "run_times": ["search of many r²SCAN relaxations, four at a time, in the small cell, 14 runs (62 to 63 atoms): 1,138 to 2,724 s each on 16 vCPUs (AMD EPYC).", "r²SCAN relaxation, in the main cell: 79 s on 32 vCPUs (AMD EPYC).", "r²SCAN relaxation, in the main cell, 60 runs: 6 to 23 s each on one H100.", "HSE06 band edges, in the primitive cell (2 atoms): 10 s on 32 vCPUs (AMD EPYC).", "r²SCAN band edges, in the primitive cell, 2 runs (2 atoms): 6 to 20 s each on 32 vCPUs (AMD EPYC).", "HSE06 relaxation, in the main cell, 17 runs: 16 to 82 s each on one H100.", "r²SCAN single point, in the main cell on 2×2×2 k-points: 239 s on 32 vCPUs (AMD EPYC).", "r²SCAN single point, in the main cell on 2×2×2 k-points, 32 runs: 10 to 35 s each on one H100.", "r²SCAN single point, in the main cell, 15 runs: 5 to 9 s each on one H100.", "r²SCAN relaxation, in the large cell, 9 runs: 14 to 121 s each on one H100."]}